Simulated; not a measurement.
{"formula": "BaCu2In", "space_group": "P6_3/mmc", "property": "optical response and colour of a metal", "method": {"name": "r²SCAN", "program": "dft", "known_error": "In our tests on 21 metals, its reflectance near 633 nm missed the measured one by 4 percentage points in the median, but by 19 to 28 in copper, TiN and AuAl₂, and in an earlier test by 38 in VN."}, "notes": ["The spectrum is that of independent particles, without local fields or spin–orbit coupling. The free electrons' damping isn't calculated, but taken as 0.1 eV. The transitions between bands are smeared by 0.1 eV, and their lifetimes, which would smooth peaks and dips, are left out.", "A reflectance is a flat surface's at normal incidence, and the colour is that of its mirror reflection in daylight. They and ε are means over polarisations. The film is free-standing and has that mean ε, and the sunlight is AM1.5G. The sphere is far smaller than the wavelength, and a value for a range is a mean over photon energy. The dip is the lowest clear local minimum from 390 to 750 nm, and its place is only rough.", "r²SCAN puts the filled d bands of Cu too high, so any transitions from them begin too low, in a true metal by some tenths of an eV.", "The lowest plasmon is taken as the first energy at which ε₁ rises through zero with an ε₂ under 2, or under 5 if that zero is sharp. The strongest peak of energy loss can lie far higher."], "values": {"unscreened_plasma_energy_of_free_electrons_eV": 4.77, "least_unscreened_plasma_energy_over_polarisations_eV": 2.2, "polarisation_of_plasmon_and_onset": "across c", "lowest_plasmon_eV": 2.88, "interband_onset_eV": null, "width_of_clear_window_above_plasmon_eV": 0.0, "reflectance_percent": {"450 nm": 37, "550 nm": 58, "633 nm": 61, "650 nm": 61}, "permittivity_at_633_nm": {"ε1": -6.9, "ε2": 11}, "dip_in_reflectance": {"wavelength_nm": 420, "reflectance_percent": 25}, "interband_ε2": {"0.5 eV": 37, "0.75 eV": 23, "1 eV": 24, "1.25 eV": 15, "1.5 eV": 12, "2 eV": 10, "3 eV": 5.0, "5 eV": 4.1}, "plasmonic_quality_−ε1/ε2_at_633_nm": 0.62, "colour_CIELAB": {"L*": 80, "a*": -6, "b*": 21, "C*": 21}, "sunlight_absorbed_by_an_opaque_piece_percent": 40, "daylight_through_a_10_nm_film_percent": 46, "width_of_hyperbolic_range_eV": 0.0, "absorption_of_a_small_sphere_in_water_um2_per_um3": {"400 to 700 nm": 33, "700 to 1350 nm": 5.9}, "mean_interband_ε2_from_800_to_2500_nm": 21}, "structure": {"cell": {"a": 4.522, "c": 11.36}, "sites": [["Ba", "2c", "1/3", "2/3", 0.25], ["Cu", "4f", "1/3", "2/3", 0.5292], ["In", "2a", 0, 0, 0]], "relaxed_in": "r²SCAN", "starting_structure": "a calculated one from the Alexandria database"}, "ground_state": {"method": "r²SCAN", "program": "dft", "energy_above_hull_meV_per_atom": 89, "magnetic_order": "none"}, "notes_on_the_results": {"notes": ["The free electrons' plasma energy is 4.77 eV (5.6 across c and 2.2 along c). The plasmon is given for light polarised across c, where the crystal conducts best. With the transitions between bands, the lowest plasmon lies at 2.88 eV, where that polarisation's ε₁ rises through zero and ε₂, with the free electrons' part, is 3.6. With such a loss a zero counts only if its width is under a fifth of its energy, and this one's width is 0.55 eV. By axis, the lowest plasmons are: 2.88 eV across c and none under 8 eV (a zero at 0.55 eV is too damped) along c.", "Up to 8 eV, the mean ε₂ of the transitions between bands has local peaks of 9.8 at 3.7 eV and 4.2 at 6.3 eV. For light polarised across c, the ε₂ of the transitions between bands is already over 1 at 0.3 eV, the lowest energy that is looked at, so no onset is given. It is over 1 at the plasmon, so no clear window, in which it would stay under 1, opens there.", "At 633 nm, by axis, ε is −9.6 + 10i across c and −1.6 + 13i along c. Depending on the polarisation, it reflects 67% across c and 50% along c, a contrast of 18 points by the unrounded values.", "Between 0.5 and 5 eV, a small sphere of it in water absorbs with its most prominent peak at 2.67 eV, where its cross-section for each volume is 64 μm² per μm³ and ε is −3.1 + 3.3i for the polarisation that absorbs most. By 5 eV that cross-section has risen further, to 112. The sphere's plasmon needs ε₁ near −3.5 and a small ε₂.", "From 0.56 eV to 1.88 eV, ε₁ is negative for one polarisation and positive for another, and that is the widest of several such stretches. But to count as hyperbolic it has to be larger in size than ε₂ in both, and no such range is 0.05 eV wide. Within that stretch it comes nearest at 1.08 eV, where ε is −31 + 28i across c and 7.0 + 14i along c."]}, "run_times": {"this_property": ["r²SCAN single point with independent-particle optics (8 atoms, 400 k-points, 128 bands, k·p interpolation between the k-points): 86 s on 4 vCPUs (Intel Xeon)."]}}